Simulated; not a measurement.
{"formula": "Sr2ZnPoO6", "space_group": "C2/m", "property": "refractive index and optical absorption", "method": {"name": "r²SCAN by independent particles, moved to HSE06's gap, without excitons, local fields, phonons or spin–orbit coupling", "program": "dft", "known_error": "In our tests on 54 crystals with direct gaps over 1.2 eV, it missed the refractive index measured below the gap by 3% on average, while Abbe numbers were about a quarter too high, and absorption near the edge was often only half the measured."}, "notes": ["If p, d or f levels of Po form a band edge, spin–orbit coupling mixes them, which can brighten a weak or forbidden transition, though not one that parity forbids, and can shrink the spread between polarisations.", "The onsets share the error of HSE06's gap. In our tests on 31 oxides and halides of Zn, Cd, Ga, In, Ge, Sn or Sb, HSE06's gap was nearly always narrower than the measured one, by 0.55 eV on average.", "The remaining notes are on the crystal's structure and ground state.", "Nearly all the compounds of Po from which the hull is built are copies of like elements' compounds, so a missing competing phase is likelier than usual.", "The gap of an oxide of Zn, Cd, In or tetravalent Sn in r²SCAN is often half the real one."], "caution": "Some of these results are doubtful; see the notes after them.", "values": {"refractive_index_at_long_wavelengths": 2.21, "electronic_permittivity": 4.9, "refractive_index_at_589_nm": 2.47, "refractive_index_at_589_nm_by_polarisation": {"at 49° from c": 2.44, "along b": 2.47, "at 14° from a": 2.49}, "birefringence_at_long_wavelengths": 0.034, "birefringence_at_589_nm": 0.047, "abbe_number": null, "onset_of_direct_absorption_at_1_per_μm_eV": 2.3, "onset_above_band_gap_eV": 0.68, "onset_of_direct_absorption_at_10_per_μm_eV": 2.58, "direct_absorption_at_589_nm_per_μm": 0.5, "efficiency_of_an_ideal_solar_cell_0.5_μm_thick_by_direct_absorption_percent": 14.4}, "structure": {"cell": {"a": 9.93, "b": 5.724, "c": 5.8, "beta": 125.64}, "sites": [["Sr", "4i", 0.2508, 0, 0.7436], ["Zn", "2a", 0, 0, 0], ["Po", "2d", 0, 0.5, 0.5], ["O", "4i", 0.2524, 0, 0.1775], ["O", "8j", 0.0412, 0.251, 0.2953]], "relaxed_in": "r²SCAN", "starting_structure": "a guess, made by putting other elements into another crystal's structure, with its cell estimated from like compounds, by learned potentials and a fit to DFT's volumes"}, "ground_state": {"method": "r²SCAN", "program": "dft", "energy_above_hull_meV_per_atom": 0, "magnetic_order": "none"}, "notes_on_the_results": {"notes": ["Every transition is moved up by 0.77 eV, which makes the least direct gap 1.62 eV, as in HSE06. That is also its band gap.", "The transition across r²SCAN's least direct gap, at Γ, is forbidden or nearly so: its Kane energy 2|p|²/m is under 0.01 eV. The first transition at that point whose mean Kane energy is 1 eV or more lies 0.77 eV higher.", "Direct absorption that is under 1 per μm, but can still matter in a thick piece, begins at the least direct gap of 1.62 eV.", "Some polarisation reaches 1 per μm at 2.22 eV, and at 2.39 eV all of them do, a spread of 0.17 eV. The first polarisation lies along b and the last nearly perpendicular to the bc plane, 90° apart.", "Up to 9 eV, the mean ε₂, smoothed by 0.1 eV, has peaks of 4.3 at 3.8 eV and 2.1 at 6.2 eV.", "Light of 589 nm lies above the direct gap, so the index there is the real part of a complex one, which we haven't tested and which can change fast with the wavelength. The mean index rises by 0.3535 from 656 to 486 nm, for an Abbe number of 4.2, which doesn't count, since the crystal absorbs at or near those wavelengths.", "Sunlight (AM1.5G) offers 24.8 mA/cm² above the band gap of 1.62 eV, of which a film 500 nm thick on a mirror, with no reflection at its front, absorbs 12.0. With only the radiative loss of a perfect absorber with that gap, a film's efficiency would be 14.4%."]}, "run_times": {"this_property": ["HSE06 single point with band energies (10 atoms, 5×5×5 k-mesh, bands at 7 k-points): 31 s on 16 vCPUs (Intel Xeon).", "r²SCAN single point with independent-particle optics, 2 runs (10 atoms, 6×6×6 k-mesh): 22 s (1 k-point for the optics, 24 empty bands) and 10 min (40 empty bands, k·p interpolation between the k-points) on 4 vCPUs.", "Together these used 51 vCPU-minutes."]}}